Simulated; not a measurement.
{"formula": "C4H8MnN2O6", "space_group": "C2/c", "property": "altermagnetism and spin splitting", "method": {"name": "r²SCAN+U+rVV10 (U = 1.7 eV on Mn)", "program": "dft", "known_error": "Its classing of a given order agreed with a second analysis for all 137 antiferromagnets in our tests, and r²SCAN overstated the largest splitting by 40% in the one metal that we set against photoemission (Yang et al., arXiv:2405.12575)."}, "notes": ["The remaining notes are on the crystal's structure and ground state.", "In our tests on oxides of divalent Mn or Ni, the gap in r²SCAN with a U was mostly too narrow, by up to 1.8 eV.", "r²SCAN+U+rVV10 can choose the wrong magnetic order, or give one to a crystal that really has none."], "caution": "The crystal's structure or ground state is in some doubt; see the notes after the results.", "values": {"is_altermagnet": true, "largest_spin_moment_within_a_sphere_μB": 4.28, "wave_type": "d", "mean_splitting_in_the_top_1_eV_of_filled_states_eV": 0.006, "mean_splitting_in_the_bottom_1_eV_of_empty_states_eV": 0.021, "largest_splitting_in_those_filled_states_eV": 0.017, "is_clearly_below_other_sorts_of_order": true, "best_other_order_less_best_altermagnet_meV_per_magnetic_atom": 0.9}, "structure": {"cell": {"a": 12.72, "b": 8.755, "c": 8.089, "beta": 115}, "sites": [["N", "8f", 0.0704, 0.2085, 0.3978], ["H", "4e", 0, 0.4031, 0.25], ["H", "4e", 0, 0.6897, 0.25], ["H", "8f", 0.076, 0.0917, 0.3972], ["H", "8f", 0.1215, 0.2693, 0.512], ["H", "8f", 0.2476, 0.0671, 0.6738], ["Mn", "4c", 0.25, 0.25, 0], ["C", "4e", 0, 0.279, 0.25], ["C", "4e", 0, 0.8156, 0.25], ["C", "8f", 0.2092, 0.4928, 0.7062], ["O", "8f", 0.09, 0.1176, 0.86], ["O", "8f", 0.1639, 0.4461, 0.0517], ["O", "8f", 0.2078, 0.3513, 0.7343]], "relaxed_in": "r²SCAN+U+rVV10 (U = 1.7 eV on Mn)", "starting_structure": "a measured one from the Crystallography Open Database"}, "ground_state": {"method": "r²SCAN+U+rVV10", "program": "dft", "energy_above_hull_meV_per_atom": 125, "magnetic_order": "antiferromagnetic"}, "notes_on_the_results": {"notes": ["In the calculated order, spins are opposed in all of the Mn–Mn pairs at 5.92 Å and in all at 5.96 Å. The real crystal's pattern can be another.", "It is an altermagnet, of d-wave type. No translation or inversion takes one spin's atoms to the other's, but a twofold rotation does. So the two spins' bands are split, with a sign that changes across two surfaces through Γ. Of the orders that were searched, the best that isn't an altermagnet lies 0.9 meV per Mn higher. That compares the best order of each sort on the structure and k-points of the search's rougher runs, and so leaves out what each gains by relaxing. An order that alternates from cell to cell is no altermagnet. For each of the 5 distinct ways to double the cell, the one that is most like this order was also run, with no atom moved from this order's own relaxed structure. The lowest of those, which alternates across the (100) planes, lies 0.9 meV per Mn higher. The energy that is given for the best other order counts the lowest of the doubled cells too.", "The splittings leave out spin–orbit coupling, and are between each band and the same band of the other spin at its k-point. A mean splitting is over a mesh of 251 k-points that is skewed to keep off the planes where symmetry allows no splitting. The largest splitting found in the top 1 eV of the filled states is 0.017 eV, between −0.06 and −0.04 eV from the valence top, at a point near k = (0.7, 0.33, −0.16). Bands are paired in order of energy, which understates a splitting where they cross. Here k is in the reciprocal axes of the conventional cell.", "The remaining notes are on the crystal's structure and ground state.", "Its volume ends 6% smaller than in the measured structure from which it began.", "In rougher runs, whose k-points may differ, another magnetic order lies only 2.1 meV per Mn above the one that is given, and has a gap in r²SCAN+U+rVV10 that is about 0.3 eV narrower."]}, "run_times": {"this_property": ["r²SCAN+U+rVV10 single point with band energies (42 atoms, 105 k-points, bands at 125 k-points, spin-polarised): 70 s on 16 vCPUs (AMD EPYC).", "r²SCAN+U+rVV10 single point, 6 runs (spin-polarised): from 25 s (42 atoms, 4×4×4 k-mesh) to 48 s (84 atoms, 32 k-points) on 16 vCPUs (AMD EPYC), summing to 3.8 min.", "Together these used 79 vCPU-minutes."]}}